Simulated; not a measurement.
{"formula": "Cu2PO4", "space_group": "P-1", "property": "relaxed structure and formation energy", "method": {"name": "r²SCAN", "program": "dft", "known_error": "On oxides and halides in our tests, it missed measured formation enthalpies by 0.07 eV per atom and volumes by 1% on average. Its competing phases and elements may have used any of our builds. Put on one zero, their energies agreed within 0.13 meV per atom in nine of ten, but about one magnetic run in fifty ended in another state."}, "notes": ["A learned potential took the relaxation's first steps, and DFT finished it. No distortion of lower symmetry was looked for, except any that an order of spins or orbitals brings, so the crystal may be unstable against one.", "The hull is built from a list of measured and predicted phases of these elements, in the same method. Most of those were relaxed by a learned potential and then loosely by DFT, which in a few left the potential's cell as it was.", "In our tests the cohesive energies of 22 transition metals missed by 0.4 eV per atom on average, and a compound carries its elements' errors in proportion.", "The states at the Fermi level are averaged over about 0.1 eV.", "A label such as Cu1 counts that element's sites, in the structure's order.", "The formation energy is relative to fcc Cu, black P (measured enthalpies usually start from red P or else from white P, which lies higher) and O₂ molecules.", "Our list of phases has no other structure of this formula, so none was compared.", "r²SCAN binds monovalent Cu in oxides too weakly against divalent Cu and the metal, by about 0.1 eV for each Cu atom in our test against measurement. So it makes Cu₂O unstable against CuO and Cu, though the real one is stable.", "Without a U, r²SCAN can turn an insulating oxide or halide with moments into a metal.", "r²SCAN can give a metal moments that are too large, or that the real one lacks, and can choose the wrong order."], "caution": "Some of these results are doubtful; see the notes after them.", "structure": {"cell": {"a": 5.999, "b": 6.2, "c": 9.27, "alpha": 74.13, "beta": 84.31, "gamma": 79.59}, "sites": [["Cu", "2i", 0.026, 0.1162, 0.2286], ["Cu", "2i", 0.192, 0.3272, 0.4709], ["Cu", "2i", 0.4356, 0.1856, 0.8485], ["Cu", "2i", 0.4515, 0.6164, 0.8666], ["P", "2i", 0.1209, 0.6989, 0.1164], ["P", "2i", 0.2901, 0.805, 0.5019], ["O", "2i", 0.1245, 0.2561, 0.8305], ["O", "2i", 0.1337, 0.6453, 0.4783], ["O", "2i", 0.151, 0.7132, 0.9452], ["O", "2i", 0.1947, 0.0495, 0.4091], ["O", "2i", 0.2416, 0.4608, 0.1996], ["O", "2i", 0.245, 0.885, 0.1451], ["O", "2i", 0.2783, 0.8024, 0.6685], ["O", "2i", 0.4731, 0.2619, 0.5614]], "relaxed_in": "r²SCAN", "before_relaxation": {"source": "a calculated one from the Materials Project", "space_group": "P-1", "cell": {"a": 5.996, "b": 6.193, "c": 9.234, "alpha": 73.98, "beta": 84.15, "gamma": 79.68}, "sites": [["Cu", "2i", 0.0252, 0.1167, 0.2284], ["Cu", "2i", 0.1921, 0.3281, 0.4701], ["Cu", "2i", 0.4355, 0.1881, 0.8455], ["Cu", "2i", 0.4514, 0.6158, 0.8655], ["P", "2i", 0.1207, 0.6987, 0.1175], ["P", "2i", 0.2907, 0.8051, 0.501], ["O", "2i", 0.1241, 0.2565, 0.8292], ["O", "2i", 0.1345, 0.6458, 0.4777], ["O", "2i", 0.1511, 0.7125, 0.946], ["O", "2i", 0.1951, 0.0495, 0.4089], ["O", "2i", 0.2407, 0.4606, 0.201], ["O", "2i", 0.245, 0.8846, 0.1455], ["O", "2i", 0.2793, 0.8014, 0.6681], ["O", "2i", 0.4726, 0.2606, 0.5628]]}}, "values": {"formation_energy_eV_per_atom": -1.524, "energy_above_hull_meV_per_atom": 24, "cohesive_energy_eV_per_atom": 4.74, "band_gap_eV": 0.0, "states_at_fermi_level_per_eV_per_atom": 0.18, "unenhanced_sommerfeld_coefficient_mJ_per_K2_per_mol_of_atoms": 0.42, "density_g_per_cm3": 4.53, "volume_Å3_per_atom": 11.63, "magnetic_order": "ferrimagnetic", "kind_of_order_is_decided_in_this_method": false, "net_moment_μB_per_formula_unit": 0.06, "dimensions_of_bonding": 3, "is_polar": false, "nearest_neighbours_Å": {"P–O": 1.51, "Cu–O": 1.85}, "neighbours": {"Cu1": "5 O (4 at 1.95 to 2.03 and 1 at 2.63 Å) [1 more O at 2.83 Å]", "Cu2": "5 O (4 at 1.89 to 1.96 and 1 at 2.43 Å) [distorted CuO₅ trigonal bipyramid]", "Cu3": "3 O (1 at 1.85, 1 at 1.89 and 1 at 2.57 Å, the nearest two 177° apart) and 1 Cu at 2.74 Å [CuO₃, flat, with angles of 87, 90 and 177°]", "Cu4": "3 O (1 at 1.90, 1 at 1.93 and 1 at 2.14 Å) and 2 Cu at 2.56 and 2.74 Å [CuO₃, flat, with angles of 77, 106 and 174°]", "P1 and P2": "4 O at 1.51 to 1.57 Å", "O1": "1 P at 1.51 Å and 1 Cu at 1.85 Å (P–O–Cu 156°)", "O2, O3, O4, O6 and O7": "1 P at 1.53 to 1.57 Å and 2 Cu at 1.89 to 2.14 Å", "O5": "1 P at 1.55 Å and 3 Cu (1 at 1.90, 1 at 2.43 and 1 at 2.63 Å)", "O8": "1 P at 1.51 Å and 2 Cu at 1.89 and 2.57 Å"}, "lowest_mixture_of_other_formulas": [{"formula": "Cu3(PO4)2", "space_group": "P-1", "share_of_atoms": 0.929, "formation_energy_eV_per_atom": -1.667, "structure_is_from": "the Materials Project"}, {"formula": "Cu", "share_of_atoms": 0.071}], "energy_above_that_mixture_meV_per_atom": 24}, "notes_on_the_results": {"notes": ["Another order lies about as low in the rougher runs, and the net moment is small, so the kind of order isn't decided.", "Through their 5 O, Cu1 and Cu2 each share edges with 2 Cu, and corners with 2 Cu (Cu–O–Cu 110 to 129°) and 5 P. Through its 3 O, Cu3 shares corners with 2 Cu (Cu–O–Cu 114 to 129°) and 3 P. Through its 3 O, Cu4 shares an edge with 1 Cu, and corners with 2 Cu (Cu–O–Cu 110 to 111°) and 3 P. Through its 4 O, each P shares corners with 8 Cu.", "Its Fermi level lies about 0.8 eV below a gap of about 0.9 eV, with 4 holes between them for every 28 atoms."]}, "run_times": {"relaxation_and_ground_state": ["The learned potential PET-MAD, first guess at the structure, which DFT may not use (28 atoms): 25 s on 4 vCPUs (AMD EPYC).", "r²SCAN single point, 22 runs: from 9 s (28 atoms, 90 k-points, light settings) to 2.1 min (56 atoms, 160 k-points, spin-polarised) on 16 vCPUs (AMD EPYC), summing to 17 min.", "r²SCAN relaxation, 2 runs (spin-polarised, 8 steps): 1.8 min (28 atoms, 120 k-points) and 2.3 min (56 atoms, 64 k-points) on 16 vCPUs (AMD EPYC).", "r²SCAN single point with band energies, 2 runs (28 atoms, 320 k-points, spin-polarised): 82 s (bands at 22 k-points) and 2.9 min (bands at 412 k-points) on 16 vCPUs (AMD EPYC).", "Together these used 6.7 vCPU-hours."]}}